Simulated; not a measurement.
{"formula": "MgCr2Te4", "space_group": "Fd-3m", "property": "magnetic ground state among collinear orders", "method": {"name": "r²SCAN+rVV10", "program": "dft", "known_error": "On insulators without a U in our tests, it told rightly whether a magnet has a net moment or is an antiferromagnet in 124 of 135, missed measured ordered moments by 0.4 μB on average, and gave an order to 9 of 22 that really have none. Its competing phases and elements may have used one too. Put on one zero, their energies agreed within 0.13 meV per atom in nine of ten, but about one magnetic run in fifty ended in another state."}, "notes": ["The moments are spins alone, and a site's is that within a sphere whose radius is about 0.4 of its atom's shortest bond.", "The values with spin–orbit coupling rest on a further run, with no atom moved and the spins started along c. All the others leave it out.", "Without a U, the gap in r²SCAN+rVV10 of a compound with moments on an open d shell can be several times too narrow.", "With spin–orbit coupling a gap in r²SCAN+rVV10 is usually too narrow, so it needn't be nearer the real one than the gap without."], "caution": "Some of these results are doubtful; see the notes after them.", "structure": {"origin_choice": 2, "cell": {"a": 11.572}, "sites": [["Mg", "8a", 0.125, 0.125, 0.125], ["Cr", "16d", 0.5, 0.5, 0.5], ["Te", "32e", 0.2626, 0.2626, 0.2626]], "relaxed_in": "r²SCAN+rVV10", "starting_structure": "a calculated one, made by putting other elements into a structure from the Materials Project or the Crystallography Open Database and relaxing it with the learned potential PET-OMat"}, "values": {"magnetic_order": "ferromagnetic", "kind_of_order_is_decided_in_this_method": true, "net_moment_μB_per_formula_unit": 6.0, "magnetisation_T": 0.36, "site_moments_μB": {"Cr": 3.17, "Te": -0.14}, "with_spin_orbit": {"sizes_of_spin_moments_μB": {"Cr": 3.17}, "net_spin_moment_μB_per_formula_unit": 6.02}, "without_it_on_the_same_k_points": {"sizes_of_spin_moments_μB": {"Cr": 3.17}, "net_spin_moment_μB_per_formula_unit": 6.0}, "list_of_orders": [{"order": "parallel spins", "energy_meV_per_magnetic_atom": 0}, {"order": "spins opposed in 1/4 of the Cr–Cr pairs at 4.09 Å and half at 7.09 Å", "energy_meV_per_magnetic_atom": 18.2}, {"order": "spins opposed in 1/3 of the Cr–Cr pairs at 4.09 Å and 2/3 at 7.09 Å", "energy_meV_per_magnetic_atom": 24}, {"order": "spins opposed in 2/3 of the Cr–Cr pairs at 4.09 Å and 1/3 at 7.09 Å", "energy_meV_per_magnetic_atom": 58}]}, "ground_state": {"method": "r²SCAN+rVV10", "program": "dft", "energy_above_hull_meV_per_atom": 16}, "notes_on_the_results": {"notes": ["By their coarse meshes of k-points, the list's energies can be several meV off.", "This is the lowest state found from five collinear starts. The list's distances and energies, per Cr, are from rougher runs with fewer k-points, on the structure relaxed from parallel spins. With the two compared states relaxed and with the full k-points, the best other state lies 17.4 meV per Cr higher. The list leaves out further states, from +71 up."]}}